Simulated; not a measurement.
{"formula": "Ba4RhO6", "space_group": "I4/mmm", "property": "relaxed structure and formation energy", "method": {"name": "r²SCAN", "program": "dft", "known_error": "On oxides and halides in our tests, it missed measured formation enthalpies by 0.07 eV per atom and volumes by 1% on average. Its competing phases and elements may have used any of our builds. Put on one zero, their energies agreed within 0.13 meV per atom in nine of ten, but about one magnetic run in fifty ended in another state."}, "notes": ["A learned potential took the relaxation's first steps, and DFT finished it. No distortion of lower symmetry was looked for, except any that an order of spins or orbitals brings, so the crystal may be unstable against one.", "The hull is built from a list of measured and predicted phases of these elements, in the same method. Most of those were relaxed by a learned potential and then loosely by DFT, which in a few left the potential's cell as it was.", "In our tests the cohesive energies of 22 transition metals missed by 0.4 eV per atom on average, and a compound carries its elements' errors in proportion.", "The states at the Fermi level are averaged over about 0.1 eV.", "A label such as Ba1 counts that element's sites, in the structure's order.", "The formation energy is relative to bcc Ba, fcc Rh and O₂ molecules.", "Without a U, r²SCAN can turn an insulating oxide or halide with moments into a metal.", "The calculation leaves out spin–orbit coupling, which is strong on Rh, and can change or remove the moments, and with them the order and any gap.", "r²SCAN can give a metal moments that are too large, or that the real one lacks, and can choose the wrong order."], "caution": "Some of these results are doubtful; see the notes after them.", "values": {"formation_energy_eV_per_atom": -2.373, "energy_above_hull_meV_per_atom": 15, "cohesive_energy_eV_per_atom": 5.16, "band_gap_eV": 0.0, "states_at_fermi_level_per_eV_per_atom": 0.24, "unenhanced_sommerfeld_coefficient_mJ_per_K2_per_mol_of_atoms": 0.57, "density_g_per_cm3": 6.45, "volume_Å3_per_atom": 17.51, "magnetic_order": "ferromagnetic", "kind_of_order_is_decided_in_this_method": false, "net_moment_μB_per_formula_unit": 1.07, "dimensions_of_bonding": 3, "is_polar": false, "nearest_neighbours_Å": {"Rh–O": 1.99, "Ba–O": 2.66}, "neighbours": {"Ba1": "6 O (1 at 2.66, 1 at 2.70 and 4 at 2.82 Å) [BaO₆ octahedron]", "Ba2": "9 O (4 at 2.78, 1 at 2.80 and 4 at 2.82 Å)", "Rh": "6 O (4 at 1.99 and 2 at 2.06 Å) [RhO₆ octahedron]", "O1": "2 Rh at 1.99 Å (180° apart) and 4 Ba at 2.78 Å", "O2": "1 Rh at 2.06 Å and 5 Ba (1 at 2.66 and 4 at 2.82 Å)", "O3": "6 Ba (1 at 2.70, 1 at 2.80 and 4 at 2.82 Å)"}, "shortest_distances_of_other_pairs_Å": {"Ba–Rh": 3.42, "Ba–Ba": 3.87, "Rh–Rh": 3.98}, "lowest_mixture_of_other_formulas": [{"formula": "Ba5Rh2O9", "space_group": "P321", "share_of_atoms": 0.727, "formation_energy_eV_per_atom": -2.247, "structure_is_by_analogy": true}, {"formula": "BaO", "space_group": "Fm-3m", "share_of_atoms": 0.273, "formation_energy_eV_per_atom": -2.759, "structure_is_from": "the Materials Project"}], "energy_above_that_mixture_meV_per_atom": 13}, "structure": {"cell": {"a": 3.984, "c": 24.274}, "sites": [["Ba", "4e", 0, 0, 0.1941], ["Ba", "4e", 0, 0, 0.4203], ["Rh", "2a", 0, 0, 0], ["O", "4c", 0, 0.5, 0], ["O", "4e", 0, 0, 0.0847], ["O", "4e", 0, 0, 0.3051]], "relaxed_in": "r²SCAN", "before_relaxation": {"source": "a calculated one, made by putting other elements into a structure from the Materials Project or the Crystallography Open Database and relaxing it with the learned potential PET-OMat", "space_group": "I4/mmm", "cell": {"a": 4.029, "c": 24.637}, "sites": [["Ba", "4e", 0, 0, 0.1942], ["Ba", "4e", 0, 0, 0.4208], ["Rh", "2a", 0, 0, 0], ["O", "4c", 0, 0.5, 0], ["O", "4e", 0, 0, 0.0844], ["O", "4e", 0, 0, 0.3047]]}}, "notes_on_the_results": {"notes": ["Through its 6 O, Ba1 shares edges with 12 Ba, and corners with 5 Ba (Ba–O–Ba 179 to 180°) and 1 Rh. Through its 9 O, Ba2 shares faces with 5 Ba and 4 Rh, edges with 4 Ba, and corners with 9 Ba. Through its 6 O, Rh shares faces with 8 Ba, and corners with 2 Ba and 4 Rh (Rh–O–Rh 180°).", "The crystal lies 15 meV per atom above another structure of this formula, one built by analogy with a form of Sr₄RhO₆, in space group R-3c. That structure has a formation energy of −2.388 eV per atom and 17.4 Å³ per atom, and is listed with 22 atoms in its primitive cell. On its own mesh of k-points, that structure's gap is 0.2 eV in r²SCAN (a full calculation may find another magnetic order, and a gap that differs by about 1 eV).", "The magnetic order is undecided, since the lowest states are too close to rank with confidence."]}, "run_times": {"relaxation_and_ground_state": ["r²SCAN single point, 11 runs: from 6 s (11 atoms, 49 k-points, spin-polarised) to 48 s (22 atoms, 100 k-points, spin-polarised, light settings) on 4 vCPUs, summing to 3.1 min.", "r²SCAN single point, 6 runs (spin-polarised): from 10 s (22 atoms, 64 k-points, light settings) to 1.8 min (44 atoms, 144 k-points, light settings) on 16 vCPUs (AMD EPYC), summing to 3.1 min.", "r²SCAN relaxation (11 atoms, 200 k-points, spin-polarised, 5 steps): 17 s on 4 vCPUs (AMD EPYC 9R45).", "r²SCAN single point with band energies (11 atoms, 484 k-points, bands at 119 k-points, spin-polarised): 54 s on 4 vCPUs (Intel Xeon 6975P-C).", "Together these used 67 vCPU-minutes."]}}